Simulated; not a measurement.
{"formula": "AgPoBr4", "space_group": "Cccm", "property": "relaxed structure and formation energy", "method": {"name": "r²SCAN+rVV10", "program": "dft", "known_error": "On compounds with a large volume per atom in our tests, it missed measured formation enthalpies by 0.06 eV per atom and volumes by 1.7% on average."}, "notes": ["A learned potential took the relaxation's first steps, and DFT finished it. No distortion of lower symmetry was looked for, except any that an order of spins or orbitals brings, so the crystal may be unstable against one.", "The values with spin–orbit coupling rest on a further run, with no atom moved. All the others leave it out.", "The hull is built from a list of measured and predicted phases of these elements, in the same method. Most of those were relaxed by a learned potential and then loosely by DFT, which in a few left the potential's cell as it was.", "In our tests the cohesive energies of 22 transition metals missed by 0.4 eV per atom on average, and a compound carries its elements' errors in proportion.", "Without spin–orbit coupling, which lowers free atoms of Tl, Pb, Bi and Po, the cohesive energy is too high.", "The density takes Po's mass number as 209.", "The states at the Fermi level are averaged over about 0.1 eV.", "A label such as Br1 counts that element's sites, in the structure's order.", "Our list of phases has no other structure of this formula, so none was compared.", "Nearly all the compounds of Po from which the hull is built are copies of like elements' compounds, so a missing competing phase is likelier than usual.", "Polonium has no stable isotope, so this crystal is radioactive."], "caution": "Some of these results are doubtful; see the notes after them.", "structure": {"cell": {"a": 8.232, "b": 11.213, "c": 8.25}, "sites": [["Ag", "4a", 0, 0, 0.25], ["Po", "4e", 0.25, 0.25, 0], ["Br", "8h", 0, 0.2568, 0.25], ["Br", "8l", 0.2424, 0.0028, 0]], "relaxed_in": "r²SCAN+rVV10", "before_relaxation": {"source": "a guess, made by putting other elements into another crystal's structure, with its cell estimated from like compounds, by learned potentials and a fit to DFT's volumes", "space_group": "Cccm", "cell": {"a": 8.223, "b": 11.636, "c": 8.348}, "sites": [["Ag", "4a", 0, 0, 0.25], ["Po", "4e", 0.25, 0.25, 0], ["Br", "8h", 0, 0.2519, 0.25], ["Br", "8l", 0.2387, 0.0114, 0]]}}, "values": {"formation_energy_eV_per_atom": -0.424, "energy_above_hull_meV_per_atom": 46, "cohesive_energy_eV_per_atom": 2.35, "band_gap_eV": 0.0, "states_at_fermi_level_per_eV_per_atom": 0.16, "unenhanced_sommerfeld_coefficient_mJ_per_K2_per_mol_of_atoms": 0.38, "density_g_per_cm3": 5.55, "volume_Å3_per_atom": 31.73, "magnetic_order": "none", "formation_energy_with_spin_orbit_eV_per_atom": -0.423, "band_gap_with_spin_orbit_eV": 0.0, "states_at_fermi_level_with_spin_orbit_per_eV_per_atom": 0.13, "dimensions_of_bonding": 3, "is_polar": false, "nearest_neighbours_Å": {"Po–Br": 2.77, "Ag–Br": 2.87}, "neighbours": {"Ag": "6 Br (4 at 2.87 and 2 at 2.88 Å) [AgBr₆ octahedron]", "Po": "6 Br (2 at 2.77 and 4 at 2.91 Å) [PoBr₆ octahedron]", "Br1": "1 Ag at 2.88 Å and 2 Po at 2.91 Å", "Br2": "1 Po at 2.77 Å and 2 Ag at 2.87 Å"}, "lowest_mixture_of_other_formulas": [{"formula": "PoBr4", "space_group": "Pnnm", "share_of_atoms": 0.595, "formation_energy_eV_per_atom": -0.515, "structure_is_by_analogy": true}, {"formula": "AgBr", "space_group": "Fm-3m", "share_of_atoms": 0.333, "formation_energy_eV_per_atom": -0.436, "structure_is_from": "the Materials Project"}, {"formula": "Po2Br", "space_group": "Pnma", "share_of_atoms": 0.071, "formation_energy_eV_per_atom": -0.253, "structure_is_by_analogy": true}], "energy_above_that_mixture_meV_per_atom": 46}, "notes_on_the_results": {"notes": ["Through its 6 Br, Ag shares edges with 2 Ag and 4 Po. Through its 6 Br, Po shares edges with 4 Ag, and corners with 4 Po (Po–Br–Po 177°).", "The formation energy is relative to fcc Ag, simple cubic Po and solid Br₂.", "The relaxed crystal is itself among the listed phases, one built by analogy with a form of AgTeBr₄.", "No lower state came from starting with parallel or opposed spins.", "Its electrons could fill whole bands, but these overlap the next by at least 1.75 eV.", "In our runs, under 1% of the halogen-rich crystals that began from a measured structure were metals without moments. So the real crystal may distort, split its valences or take moments, and have a gap, though HSE06 seldom opened one in such a metal's own structure."]}, "run_times": {"relaxation_and_ground_state": ["The learned potential PET-MAD, first guess at the structure, which DFT may not use (12 atoms): 12 s on 4 vCPUs (Intel Xeon).", "r²SCAN+rVV10 single point, 7 runs (12 atoms): from 11 s (72 k-points, light settings) to 48 s (60 k-points, spin-polarised, light settings) on 4 vCPUs, summing to 3.3 min.", "r²SCAN+rVV10 single point, 4 runs: from 24 s (12 atoms, 240 k-points) to 49 s (24 atoms, 32 k-points, spin-polarised, light settings) on 16 vCPUs (Intel Xeon), summing to 2.5 min.", "r²SCAN+rVV10 relaxation (12 atoms, 128 k-points, 9 steps): 5.2 min on 16 vCPUs (Intel Xeon).", "r²SCAN+rVV10 single point with band energies (12 atoms, 128 k-points, bands at 103 k-points): 38 s on 16 vCPUs (Intel Xeon).", "r²SCAN+rVV10 single point with density of states (12 atoms, 64 k-points, 512-point k-mesh for the density of states): 32 s on 16 vCPUs (Intel Xeon).", "r²SCAN+rVV10+SOC single point with density of states (12 atoms, 64 k-points, 512-point k-mesh for the density of states): 5.0 min on 16 vCPUs (Intel Xeon).", "Together these used 3.9 vCPU-hours."]}}